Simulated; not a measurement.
{"series": "Ions by the loss of Cl from AlHₙCl, in the gas", "what_changes": "the number of H ligands, n", "about": "These values are gathered from the members' own records, and the series may have further members that aren't given here. A pair of members is compared in the methods that have both. The methods disagree on it if two put it in opposite orders, each by more than any stated margin, and it's otherwise too close to tell if one is within that margin. Signs are counted likewise. A percentage is null where the mean size is within the margin. Agreement between methods doesn't show that they're right.", "quantities": [{"quantity": "the threshold at 0 K of dissociative attachment, with the electron on what is lost, in eV", "methods_and_checks": ["A threshold is the least energy that an electron has to bring for the parts at rest, with no barrier or resonance calculated, and a negative one means that the step gives out energy. Single points in PySCF, in a triple-zeta basis with diffuse functions (quadruple zeta for CCSD(T)), on ωB97X-D3(BJ) structures, with a shared spin–orbit shift and, unless the value is vertical, zero-point energy. A member may never have been made. Each ion has the lowest form that any start reached. Other isomers weren't searched for, and may lie lower. Thresholds of attachment aren't checked against measurements."], "members": [{"member": "e⁻ + AlCl → Al + Cl⁻", "ωB97M-V": 1.72, "PBE0-D3(BJ)": 1.58, "r²SCAN-D4": 1.57, "B2GP-PLYP-D3(BJ)": 1.64, "CCSD(T)": 1.65}, {"member": "e⁻ + AlHCl → AlH + Cl⁻", "ωB97M-V": -0.06, "PBE0-D3(BJ)": 0.25, "r²SCAN-D4": 0.42, "B2GP-PLYP-D3(BJ)": 0.15, "CCSD(T)": 0.07}, {"member": "e⁻ + AlH2Cl → AlH2 + Cl⁻", "ωB97M-V": 1.63, "PBE0-D3(BJ)": 1.48, "r²SCAN-D4": 1.48, "B2GP-PLYP-D3(BJ)": 1.58, "CCSD(T)": 1.62}], "agreement": {"margin": 0.05, "all methods": {"on_each_member's_sign": {"agree": 2, "disagree": 1}, "on_each_pair's_order": {"agree": 2, "disagree": 0, "too_close_to_tell": 1}}, "PBE0-D3(BJ) against ωB97M-V": {"on_each_member's_sign": {"agree": 2, "disagree": 1}, "on_each_pair's_order": {"agree": 3, "disagree": 0}, "mean_difference": 0.00667, "mean_absolute_difference_as_percent_of_the_mean_size": 17.6, "mean_absolute_difference_in_changes_between_members_as_percent_of_their_mean_size": 25.8}, "r²SCAN-D4 against ωB97M-V": {"on_each_member's_sign": {"agree": 2, "disagree": 1}, "on_each_pair's_order": {"agree": 3, "disagree": 0}, "mean_difference": 0.06, "mean_absolute_difference_as_percent_of_the_mean_size": 22.9, "mean_absolute_difference_in_changes_between_members_as_percent_of_their_mean_size": 35.4}, "B2GP-PLYP-D3(BJ) against ωB97M-V": {"on_each_member's_sign": {"agree": 2, "disagree": 1}, "on_each_pair's_order": {"agree": 3, "disagree": 0}, "mean_difference": 0.0267, "mean_absolute_difference_as_percent_of_the_mean_size": 10.0, "mean_absolute_difference_in_changes_between_members_as_percent_of_their_mean_size": 16.3}, "CCSD(T) against ωB97M-V": {"on_each_member's_sign": {"agree": 2, "disagree": 1}, "on_each_pair's_order": {"agree": 2, "disagree": 0, "too_close_to_tell": 1}, "mean_difference": 0.0167, "mean_absolute_difference_as_percent_of_the_mean_size": 6.2, "mean_absolute_difference_in_changes_between_members_as_percent_of_their_mean_size": 11.2}}}, {"quantity": "the threshold at 0 K of dissociative ionisation, in eV", "methods_and_checks": ["A threshold is the least energy that an electron has to bring for the parts at rest, with no barrier or resonance calculated, and a negative one means that the step gives out energy. Single points in PySCF, in a triple-zeta basis with diffuse functions (quadruple zeta for CCSD(T)), on ωB97X-D3(BJ) structures, with a shared spin–orbit shift and, unless the value is vertical, zero-point energy. A member may never have been made. Each ion has the lowest form that any start reached. Other isomers weren't searched for, and may lie lower. The check that follows covers only the members that are marked as within it. On 16 measured thresholds of dissociative ionisation (of halomethanes, three hydrides and three carbonyls), ωB97M-V is off by a mean of 0.25 eV (2.1%), which passes the limit of 3% that was set beforehand, as do its trends."], "members": [{"member": "e⁻ + AlCl → Al⁺ + Cl + 2 e⁻", "ωB97M-V": 10.96, "PBE0-D3(BJ)": 11.19, "r²SCAN-D4": 11.31, "B2GP-PLYP-D3(BJ)": 11.03, "CCSD(T)": 11.14}, {"member": "e⁻ + AlHCl → AlH⁺ + Cl + 2 e⁻", "ωB97M-V": 11.73, "PBE0-D3(BJ)": 11.89, "r²SCAN-D4": 12.0, "B2GP-PLYP-D3(BJ)": 11.76, "CCSD(T)": 11.88}, {"member": "e⁻ + AlH2Cl → AlH2⁺ + Cl + 2 e⁻", "ωB97M-V": 12.18, "PBE0-D3(BJ)": 12.22, "r²SCAN-D4": 12.34, "B2GP-PLYP-D3(BJ)": 12.14, "CCSD(T)": 12.24}], "agreement": {"margin": 0.05, "all methods": {"on_each_member's_sign": {"agree": 3, "disagree": 0}, "on_each_pair's_order": {"agree": 3, "disagree": 0}}, "PBE0-D3(BJ) against ωB97M-V": {"on_each_member's_sign": {"agree": 3, "disagree": 0}, "on_each_pair's_order": {"agree": 3, "disagree": 0}, "mean_difference": 0.143, "mean_absolute_difference_as_percent_of_the_mean_size": 1.2, "mean_absolute_difference_in_changes_between_members_as_percent_of_their_mean_size": 15.6}, "r²SCAN-D4 against ωB97M-V": {"on_each_member's_sign": {"agree": 3, "disagree": 0}, "on_each_pair's_order": {"agree": 3, "disagree": 0}, "mean_difference": 0.26, "mean_absolute_difference_as_percent_of_the_mean_size": 2.2, "mean_absolute_difference_in_changes_between_members_as_percent_of_their_mean_size": 15.6}, "B2GP-PLYP-D3(BJ) against ωB97M-V": {"on_each_member's_sign": {"agree": 3, "disagree": 0}, "on_each_pair's_order": {"agree": 3, "disagree": 0}, "mean_difference": 0.02, "mean_absolute_difference_as_percent_of_the_mean_size": 0.4, "mean_absolute_difference_in_changes_between_members_as_percent_of_their_mean_size": 9.0}, "CCSD(T) against ωB97M-V": {"on_each_member's_sign": {"agree": 3, "disagree": 0}, "on_each_pair's_order": {"agree": 3, "disagree": 0}, "mean_difference": 0.13, "mean_absolute_difference_as_percent_of_the_mean_size": 1.1, "mean_absolute_difference_in_changes_between_members_as_percent_of_their_mean_size": 9.8}}}, {"quantity": "the threshold at 0 K of dissociative attachment, with the electron on what remains, in eV", "methods_and_checks": ["A threshold is the least energy that an electron has to bring for the parts at rest, with no barrier or resonance calculated, and a negative one means that the step gives out energy. Single points in PySCF, in a triple-zeta basis with diffuse functions (quadruple zeta for CCSD(T)), on ωB97X-D3(BJ) structures, with a shared spin–orbit shift and, unless the value is vertical, zero-point energy. A member may never have been made. Each ion has the lowest form that any start reached. Other isomers weren't searched for, and may lie lower. Thresholds of attachment aren't checked against measurements."], "members": [{"member": "e⁻ + AlCl → Al⁻ + Cl", "ωB97M-V": 4.98, "PBE0-D3(BJ)": 4.6, "r²SCAN-D4": 4.56, "B2GP-PLYP-D3(BJ)": 4.85, "CCSD(T)": 4.74}, {"member": "e⁻ + AlHCl → AlH⁻ + Cl", "ωB97M-V": 3.47, "PBE0-D3(BJ)": 3.44, "r²SCAN-D4": 3.57, "B2GP-PLYP-D3(BJ)": 3.54, "CCSD(T)": 3.39}, {"member": "e⁻ + AlH2Cl → AlH2⁻ + Cl", "ωB97M-V": 4.1, "PBE0-D3(BJ)": 4.01, "r²SCAN-D4": 4.12, "B2GP-PLYP-D3(BJ)": 4.16, "CCSD(T)": 4.02}], "agreement": {"margin": 0.05, "all methods": {"on_each_member's_sign": {"agree": 3, "disagree": 0}, "on_each_pair's_order": {"agree": 3, "disagree": 0}}, "PBE0-D3(BJ) against ωB97M-V": {"on_each_member's_sign": {"agree": 3, "disagree": 0}, "on_each_pair's_order": {"agree": 3, "disagree": 0}, "mean_difference": -0.167, "mean_absolute_difference_as_percent_of_the_mean_size": 4.0, "mean_absolute_difference_in_changes_between_members_as_percent_of_their_mean_size": 23.2}, "r²SCAN-D4 against ωB97M-V": {"on_each_member's_sign": {"agree": 3, "disagree": 0}, "on_each_pair's_order": {"agree": 3, "disagree": 0}, "mean_difference": -0.1, "mean_absolute_difference_as_percent_of_the_mean_size": 4.3, "mean_absolute_difference_in_changes_between_members_as_percent_of_their_mean_size": 34.4}, "B2GP-PLYP-D3(BJ) against ωB97M-V": {"on_each_member's_sign": {"agree": 3, "disagree": 0}, "on_each_pair's_order": {"agree": 3, "disagree": 0}, "mean_difference": 0.0, "mean_absolute_difference_as_percent_of_the_mean_size": 2.1, "mean_absolute_difference_in_changes_between_members_as_percent_of_their_mean_size": 13.2}, "CCSD(T) against ωB97M-V": {"on_each_member's_sign": {"agree": 3, "disagree": 0}, "on_each_pair's_order": {"agree": 3, "disagree": 0}, "mean_difference": -0.133, "mean_absolute_difference_as_percent_of_the_mean_size": 3.2, "mean_absolute_difference_in_changes_between_members_as_percent_of_their_mean_size": 10.6}}}]}